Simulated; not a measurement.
{"conductor": "NiAl (CsCl type)", "boundary": "Σ5 (430)/(100)[001] asymmetric tilt boundary", "disorientation_deg": 36.9, "series": ["The resistance of grain boundaries in NiAl (CsCl type): the misorientation of the (310) twin, on other planes through [001]", "The resistance of the Σ5 (430)/(100)[001] asymmetric tilt boundary in cubic conductors"], "method": "Landauer transmission at zero bias between two semi-infinite perfect crystals, from plane-wave PAW DFT in our DFT code, in r²SCAN, PBEsol and LAK (the meta-GGA of Lebeda, Aschebrock and Kümmel), all on one structure. The junction's potential comes from a slab of 338 atoms, with about 15 Å or more of each crystal, k-points that span 38 Å or more, a Gaussian smearing of 0.1 eV and no search for lower electronic states. The program then solved that slab again with Fermi–Dirac occupations at 300 K, on k-points that it chose for an error of 1% in the resistance (77 inequivalent ones in r²SCAN, where the table of runs counts the first run's). Each crystal's potential comes from a bulk run of its own. The plane waves fade out smoothly around 480 eV in r²SCAN, 360 eV in PBEsol and 570 eV in LAK. The conductance per area, G, is averaged over the electrons' energies at 300 K, with the atoms at rest, and is summed over 245 inequivalent k-points in r²SCAN, which the program refined. With G₁ and G₂ the perfect crystals' ballistic conductances, the specific resistance is 1/G − (1/G₁ + 1/G₂)/2, a formula that takes the arriving electrons' directions to be randomised. 1 fΩ m² is 10⁻¹⁵ Ω m².", "structure_found_by": "The clean boundary is flat, ordered and at 0 K. 951 trials on interatomic potentials, ranked by the learned potential PET-MAD, proposed its forms, at the crystal's own composition. r²SCAN relaxed the best in a periodic bicrystal, whose boundaries are about 13 Å apart, and this is the lowest that ended soundly, or the simplest that ties with it. It was then set between two perfect crystals at r²SCAN's lattice, which were held at the offset of that bicrystal's grains, and r²SCAN relaxed the 20 Å between them again, in a slab with about 7 Å or more of each.", "tests": "On 15 ordered grain boundaries in 11 conductors, 25 Å of each crystal in the slab changed the resistance by at most 0.5%. Relaxing a region about 10 Å thicker around each of those boundaries changed its resistance by at most 2%. As a second code, SIESTA with TBtrans repeated 200 of our smaller ordered boundaries in PBEsol, on the same structures and by the same formula. Of those, 95 had a guest, and 183 were drawn at random. It gave no result on 2 more. Our DFT code's whole resistance differed from SIESTA's by a median 1.3%, and by at most 20%.", "lab_check": "We found no usable measurement of the resistance of a boundary or fault in such a compound. On elemental metals' clean boundaries this method missed its lab check, as in earlier studies, since real polycrystals resisted up to several times as much.", "results": {"r²SCAN": {"specific_resistance_fOhm_m2": 0.951, "conductance_per_fOhm_m2": 0.514, "perfect_crystal's_ballistic_conductance_per_fOhm_m2": {"lower grain": 1.03, "upper grain": 0.985}, "percent_of_channels_reflected": {"lower grain": 50.0, "upper grain": 47.8}, "percent_that_must_reflect_for_want_of_a_channel_at_the_same_wavevector_of_this_cell": {"lower grain": 7.0, "upper grain": 3.0}, "program's_estimate_of_the_k_sum's_error_in_the_conductance_percent": 0.8}, "PBEsol": {"specific_resistance_fOhm_m2": 0.914, "conductance_per_fOhm_m2": 0.5257, "perfect_crystal's_ballistic_conductance_per_fOhm_m2": {"lower grain": 1.03, "upper grain": 0.993}, "percent_of_channels_reflected": {"lower grain": 49.1, "upper grain": 47.0}, "percent_that_must_reflect_for_want_of_a_channel_at_the_same_wavevector_of_this_cell": {"lower grain": 7.0, "upper grain": 3.0}, "program's_estimate_of_the_k_sum's_error_in_the_conductance_percent": 0.8}, "LAK": {"specific_resistance_fOhm_m2": 0.99, "conductance_per_fOhm_m2": 0.5029, "perfect_crystal's_ballistic_conductance_per_fOhm_m2": {"lower grain": 1.03, "upper grain": 0.979}, "percent_of_channels_reflected": {"lower grain": 51.0, "upper grain": 48.6}, "percent_that_must_reflect_for_want_of_a_channel_at_the_same_wavevector_of_this_cell": {"lower grain": 7.0, "upper grain": 3.0}, "program's_estimate_of_the_k_sum's_error_in_the_conductance_percent": 0.8}}, "range_across_methods_as_percent_of_their_mean": 8.0, "resistivity_that_one_such_boundary_across_a_line_every_10_nm_would_add_uOhm_cm": {"r²SCAN": 9.51, "PBEsol": 9.14, "LAK": 9.9}, "copper_calculated_likewise": {"boundary": "Σ5 (210)[001] symmetric tilt boundary", "specific_resistance_fOhm_m2": {"r²SCAN": 0.142, "PBEsol": 0.14, "LAK": 0.146}, "this_boundary's_over_that": {"r²SCAN": 6.7, "PBEsol": 6.5, "LAK": 6.8}}, "the_boundary": {"about": "In r²SCAN, for the clean boundary in the periodic bicrystal. A bond joins unlike atoms within 3.1 Å. An atom is disturbed if its neighbours lie, as a root mean square, over a tenth of the shortest bond from their places in either grain.", "lattice_constants_A": [2.864, 2.864, 2.864], "energy_J_m2": 1.351, "excess_volume_A3_per_A2": 0.43, "repeat's_area_A2": 82.0, "the_boundary's_plane_is": "no mirror or glide plane", "disturbed_atoms_per_nm2": 47.6, "net_bonds_missing_per_nm2": 19.5, "shortest_distances_A": {"bicrystal": {"Al–Al": 2.54, "Al–Ni": 2.34, "Ni–Ni": 2.39}, "bulk": {"Al–Al": 2.86, "Al–Ni": 2.48, "Ni–Ni": 2.86}}}, "its_electrons": {"method": "r²SCAN", "percent_reflected_at_0.15_eV_below_the_Fermi_level_at_it_and_0.15_eV_above": [47, 49, 51]}, "structure": {"repeat_in_the_plane_A": [[5.7275, 0.0, 0.0], [2.8638, 14.3188, 0.0]], "lower_crystal": {"fills_the_heights_below_A": 2.873, "vectors_A": [[2.8638, 0.0, 0.0], [0.0, 14.3188, 0.0], [0.0, 4.0093, 0.5728]], "atoms_A": [["Ni", 5.728, 7.446, 3.876], ["Al", 7.159, 7.159, 5.88]]}, "atoms_between_A": [["Al", 4.296, 1.436, 3.02], ["Al", 1.432, 1.435, 3.021], ["Ni", 5.728, 3.439, 3.3], ["Ni", 2.863, 3.439, 3.3], ["Al", 4.296, 5.446, 3.601], ["Al", 1.432, 5.447, 3.601], ["Ni", 5.727, 7.447, 3.897], ["Ni", 2.864, 7.447, 3.897], ["Al", 4.296, 9.452, 4.157], ["Al", 7.159, 9.451, 4.157], ["Ni", 5.728, 11.46, 4.424], ["Ni", 2.863, 11.46, 4.424], ["Al", 4.296, 13.477, 4.727], ["Al", 7.159, 13.477, 4.727], ["Ni", 2.865, 1.17, 5.025], ["Ni", 5.726, 1.17, 5.025], ["Al", 1.432, 3.169, 5.319], ["Al", 4.296, 3.17, 5.319], ["Ni", 2.864, 5.174, 5.613], ["Ni", 5.728, 5.174, 5.613], ["Al", 1.432, 7.167, 5.916], ["Al", 4.296, 7.167, 5.916], ["Ni", 2.864, 9.186, 6.156], ["Ni", 5.728, 9.186, 6.156], ["Al", 4.296, 11.192, 6.416], ["Al", 7.159, 11.189, 6.422], ["Ni", 2.863, 13.2, 6.721], ["Ni", 5.728, 13.2, 6.721], ["Al", 1.432, 0.886, 7.031], ["Al", 4.296, 0.886, 7.04], ["Ni", 5.726, 2.887, 7.332], ["Ni", 2.865, 2.887, 7.332], ["Al", 1.432, 4.886, 7.632], ["Al", 4.296, 4.884, 7.633], ["Ni", 5.726, 6.877, 7.959], ["Ni", 2.866, 6.877, 7.959], ["Al", 7.159, 8.883, 8.148], ["Al", 4.296, 8.885, 8.149], ["Ni", 5.716, 10.881, 8.407], ["Ni", 2.876, 10.881, 8.407], ["Al", 7.159, 12.915, 8.678], ["Al", 4.296, 12.912, 8.685], ["Ni", 2.846, 0.594, 9.072], ["Ni", 5.745, 0.594, 9.072], ["Al", 1.432, 2.596, 9.331], ["Al", 4.296, 2.595, 9.337], ["Ni", 2.863, 4.587, 9.657], ["Ni", 5.729, 4.587, 9.657], ["Al", 1.432, 6.592, 9.976], ["Al", 4.296, 6.583, 9.986], ["Ni", 2.876, 8.622, 10.131], ["Ni", 5.715, 8.622, 10.131], ["Al", 7.159, 10.607, 10.386], ["Al", 4.296, 10.661, 10.466], ["Ni", 2.833, 12.635, 10.594], ["Ni", 5.759, 12.635, 10.594], ["Al", 4.296, 0.339, 11.068], ["Al", 1.432, 0.24, 11.163], ["Ni", 5.748, 2.285, 11.258], ["Ni", 2.843, 2.285, 11.258], ["Al", 1.432, 4.43, 11.698], ["Al", 4.296, 4.414, 11.697], ["Al", 7.159, 8.297, 12.106], ["Al", 4.296, 8.308, 12.113], ["Ni", 2.826, 10.308, 12.388], ["Ni", 5.766, 10.308, 12.388], ["Al", 7.159, 12.355, 12.511], ["Ni", 4.296, 12.338, 12.558], ["Ni", 5.728, 6.3, 12.936], ["Ni", 2.863, 6.3, 12.936], ["Ni", 5.668, 0.188, 13.137], ["Ni", 2.923, 0.188, 13.137], ["Ni", 2.858, 3.402, 13.373], ["Ni", 5.733, 3.402, 13.373], ["Al", 1.432, 1.78, 14.457], ["Al", 4.296, 1.8, 14.484], ["Al", 4.296, 10.5, 14.441], ["Al", 7.159, 10.433, 14.515], ["Al", 4.296, 4.868, 14.566], ["Al", 1.432, 4.868, 14.572], ["Al", 4.296, 7.592, 14.655], ["Al", 7.159, 7.582, 14.66], ["Al", 4.296, 13.296, 14.69], ["Al", 7.159, 13.36, 14.835], ["Ni", 2.863, 3.313, 15.975], ["Ni", 5.728, 3.313, 15.975], ["Ni", 2.836, 0.474, 16.062], ["Ni", 5.756, 0.474, 16.062], ["Ni", 2.872, 9.066, 16.035], ["Ni", 5.719, 9.066, 16.035], ["Ni", 5.725, 6.202, 16.085], ["Ni", 2.866, 6.202, 16.085], ["Ni", 2.861, 11.838, 16.105], ["Ni", 5.73, 11.838, 16.105], ["Al", 4.296, 4.74, 17.45], ["Al", 4.296, 1.896, 17.441], ["Al", 1.432, 4.742, 17.451], ["Al", 1.432, 1.908, 17.452], ["Al", 7.159, 7.627, 17.492], ["Al", 4.296, 7.625, 17.495], ["Al", 4.296, 10.459, 17.499], ["Al", 7.159, 10.454, 17.504], ["Al", 4.296, 13.328, 17.495], ["Al", 7.159, 13.338, 17.519], ["Ni", 2.867, 3.322, 18.864], ["Ni", 5.725, 3.322, 18.864], ["Ni", 2.863, 6.169, 18.909], ["Ni", 5.728, 6.169, 18.909], ["Ni", 2.865, 9.036, 18.921], ["Ni", 5.727, 9.036, 18.921], ["Ni", 2.863, 11.905, 18.933], ["Ni", 5.728, 11.905, 18.933], ["Ni", 5.73, 0.474, 18.903], ["Ni", 2.861, 0.474, 18.903], ["Al", 7.159, 10.472, 20.356], ["Al", 4.296, 10.473, 20.355], ["Al", 7.159, 13.358, 20.347], ["Al", 4.296, 13.357, 20.344], ["Al", 4.296, 1.9, 20.333], ["Al", 1.432, 1.902, 20.335], ["Al", 4.296, 4.738, 20.335], ["Al", 1.432, 4.737, 20.334], ["Al", 4.296, 7.602, 20.349], ["Al", 7.159, 7.603, 20.348], ["Ni", 2.864, 9.041, 21.78], ["Ni", 5.727, 9.041, 21.78], ["Ni", 2.864, 11.916, 21.772], ["Ni", 5.727, 11.916, 21.772], ["Ni", 5.728, 0.466, 21.782], ["Ni", 2.864, 0.466, 21.782], ["Ni", 5.727, 3.32, 21.789], ["Ni", 2.864, 3.32, 21.789], ["Ni", 5.728, 6.174, 21.777], ["Ni", 2.863, 6.174, 21.777]], "upper_crystal": {"fills_the_heights_above_A": 22.487, "vectors_A": [[0.0, 2.8638, 0.0], [-2.8638, 0.0, 0.0], [0.0, 0.0, 2.8638]], "atoms_A": [["Ni", 8.591, 9.048, 18.908], ["Al", 7.159, 10.48, 20.34]]}}, "run_times": ["r²SCAN relaxation between two leads, in our DFT code (232 atoms): 22 s on one H200.", "r²SCAN transmission in our DFT code (338 atoms): 811 s on one H200.", "PBEsol transmission in our DFT code (338 atoms): 539 s on one H200.", "LAK transmission in our DFT code (338 atoms): 2,136 s on one H200."]}